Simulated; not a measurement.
{"formula": "LaC", "space_group": "C2/m", "property": "Bader charges", "method": {"name": "r²SCAN+rVV10, with Bader's analysis of the density", "program": "our DFT code", "known_error": "In our tests on over 100 crystals, our DFT code's and VASP's mean charges of an element differed by 0.01 e in the median, and by about 0.3 e at most, in perchlorates, where our DFT code's match a calculation with all the electrons."}, "notes": ["A Bader charge is not an oxidation state: in a salt it's usually smaller, and in an alloy it also counts how the atoms share the space.", "Our own script averages the atoms' charges, and gives any maximum of the density on a bond between two like atoms of a non-metal or metalloid to those atoms.", "Electrons between the atoms, as in an electride, count as an atom's unless the density has a maximum there."], "structure": {"cell": {"a": 7.831, "b": 3.772, "c": 6.733, "beta": 94.69}, "sites": [["La", "4i", 0.1302, 0, 0.2829], ["C", "4i", 0.4206, 0, 0.4532]], "relaxed_in": "r²SCAN+rVV10", "starting_structure": "a calculated one from the Alexandria database"}, "values": {"mean_charges_e": {"La": 1.19, "C": -1.19}, "mean_basin_volumes_Å3": {"La": 33.7, "C": 15.9}}, "ground_state": {"method": "r²SCAN+rVV10", "program": "our DFT code", "energy_above_hull_meV_per_atom": 7, "magnetic_order": "none"}, "notes_on_the_results": {"notes": ["The remaining notes are on the crystal's structure and ground state.", "The crystal's relaxation began in space group P-1 with 4 atoms in the primitive cell, and ended within 0.03 Å of the higher symmetry of space group C2/m."]}, "run_times": {"this_property": ["Our DFT code, r²SCAN+rVV10 single point with Bader charges (4 atoms, 2,250 k-points): 20 s on 16 vCPUs (AMD EPYC)."]}}